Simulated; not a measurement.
{"formula": "Er2S3", "space_group": "P2_1/m", "property": "the f ion's valence, multiplet and levels, and the gap that they leave", "method": {"name": "the Hubbard-I limit, starting from the crystal as relaxed in r²SCAN", "program": "Elk 10.2.4; Quantum ESPRESSO 7.5 for the free ion's tabulated level and orbital", "run_in": "PBEsol", "as_run": ["Hubbard-I limit, from all-electron PBEsol without spin in Elk, with Er's 4f electrons held in its core. The model omits their mixing with the bands, and their crystal field. The count is changed on every Er at once, so a dilute one's levels may differ."], "by_quantity": ["effective moment of the f ion: the free ion's multiplets, at 300 K", "position of the lowest empty 4f level, valence of the f ion: Hubbard-I limit"], "in_general": "All-electron PBEsol holds the f electrons in the core. Half an electron more or fewer gives the energy to gain or lose one. The free ion's multiplets are added, scaled to the lanthanides' measured spectra and ionisation energies (NIST). Mixing, crystal field and relaxation are left out. The loss energy is within 0.4 eV of EuO's and Ce₂O₃'s measured gaps, the gain energy 1 eV under Eu₂O₃'s (arXiv:1203.6771, cond-mat/0503667). Elk gives the crystal's levels, Quantum ESPRESSO the free ion's level and orbital, and TRIQS its multiplets. Our own scripts integrate the orbital's repulsion, add these up and choose the valence.", "caveats": ["PBEsol puts the filled bands too high.", "The f level, and any gap that it sets, moves by about 0.3 eV with the size of the sphere in which the f electrons are held.", "Our PAW files hold the 4f electrons of Er in the core, as those of a trivalent ion, so its 4f moments and levels are left out unless a method treats that shell by name."]}, "notes": ["Hubbard-I limit, from all-electron PBEsol without spin in Elk, with Er's 4f electrons held in its core. The model omits their mixing with the bands, and their crystal field. The count is changed on every Er at once, so a dilute one's levels may differ."], "structure": {"cell": {"a": 10.077, "b": 3.975, "c": 17.489, "beta": 98.64}, "sites": [["Er", "2e", 0.0131, 0.25, 0.1006], ["Er", "2e", 0.3112, 0.25, 0.4797], ["Er", "2e", 0.3124, 0.25, 0.7793], ["Er", "2e", 0.3758, 0.25, 0.0701], ["Er", "2e", 0.6699, 0.25, 0.7183], ["Er", "2e", 0.9515, 0.25, 0.3852], ["S", "2e", 0.1328, 0.25, 0.969], ["S", "2e", 0.1815, 0.25, 0.3187], ["S", "2e", 0.2309, 0.25, 0.6273], ["S", "2e", 0.4477, 0.25, 0.9247], ["S", "2e", 0.4928, 0.25, 0.2322], ["S", "2e", 0.5485, 0.25, 0.5759], ["S", "2e", 0.7898, 0.25, 0.8681], ["S", "2e", 0.8624, 0.25, 0.2174], ["S", "2e", 0.8844, 0.25, 0.5323]], "relaxed_in": "r²SCAN", "starting_structure": "a measured one from the Crystallography Open Database"}, "values": {"f_ion's_valence_in_the_Hubbard-I_limit": 3, "energy_to_lift_an_f_electron_into_the_empty_bands_in_the_Hubbard-I_limit_in_eV": 6.1, "energy_to_bring_an_electron_from_the_filled_bands_into_the_f_shell_in_the_Hubbard-I_limit_in_eV": 4.2, "gap_in_the_Hubbard-I_limit_where_it_is_zero_or_a_4f_level_sets_it_in_eV": null, "PBEsol_gap_of_the_bands_other_than_f_at_the_valence_in_the_Hubbard-I_limit_in_eV": 1.3, "free_f_ion's_effective_moment_at_300_K_in_μB": 9.6}, "notes_on_the_results": {"notes": ["Er is trivalent here, with eleven 4f electrons. For each Er, it would cost 6.1 eV to lift one into the empty bands and 4.2 eV to bring one in from the filled bands.", "With trivalent Er, the other bands have a gap of 1.3 eV, which PBEsol usually makes 1 to 2 eV too small. PBEsol puts the filled bands too high. With Eu³⁺ filling the cells of 15 hosts, the cost of gaining an electron came out 0.2 to 2 eV under the peak of its charge-transfer absorption in them (Dorenbos, J. Mater. Chem. C 11, 8129, 2023), and least so beside Ti, V or S. The 4f levels lie outside that gap, though they may lie just inside the true one.", "Before rounding, the two costs add up to 10.3 eV. Of that, 1.3 eV is the bands' gap, and +0.3 eV comes from Hund's rules and spin–orbit coupling. The other 8.7 eV is mostly the screened repulsion U between evenly spread 4f electrons, and partly the Fermi level's shift as the other bands fill or empty.", "The free ion's ground multiplet is ⁴I15/2, with g = 1.20 and a saturated moment of 9.0 μB, and the next lies 808 meV higher. Its effective moment at 300 K is 9.6 μB.", "Leaving the ion in an excited multiplet gives further strong peaks, which cost up to 4.4 eV more in photoemission."]}, "run_times": {"this_calculation": ["Elk, PBEsol all-electron ground state with f electrons in the core, 3 runs (30 atoms): 15 to 32 min each on 16 vCPUs (AMD EPYC), summing to 70 min."]}}